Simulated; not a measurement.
{"material": "amorphous Sb₄₀Ge₈Se₅₂", "nominal_atomic_percent": {"Ge": 8.0, "Sb": 40.0, "Se": 52.0}, "how_its_cells_were_made": "A learned potential (a NEP) cooled 6 melts of about 100 atoms (starting temperature 1200 K) at 0.7 K/ps, under 0.3 GPa, and another, PET-MAD, annealed them. VASP, in r²SCAN+rVV10 without spin, then relaxed each glass's atoms and volume at 0 K. The melts were cooled under a load, which was chosen to bring six trial glasses near their measured densities. So fast a quench leaves more disorder than a real glass has, and the composition may really crystallise or unmix.", "cell": "Number 4 of 6. One cell's values scatter about the glass's.", "atoms_in_the_cell": {"Ge": 8, "Sb": 40, "Se": 52}, "structure": {"method": "A learned potential's quench, last relaxed in r²SCAN+rVV10 by our DFT code.", "cubic_cell_side_angstrom": 14.424, "positions_angstrom": {"Ge": [[9.11, 12.4, 8.02], [12.68, 12.6, 13.8], [3.37, 0.71, 8.94], [12.48, 5.39, 0.72], [12.23, 2.31, 7.92], [6.34, 4.61, 11.95], [12.04, 13.25, 6.72], [11.6, 8.32, 1.86]], "Sb": [[11.46, 14.17, 3.24], [8.63, 3.73, 0.33], [5.79, 4.29, 4.01], [7.91, 6.35, 8.78], [5.07, 8.07, 2.4], [0.18, 8.48, 13.02], [7.52, 12.69, 11.57], [2.93, 12.72, 7.83], [8.29, 6.11, 13.06], [2.53, 2.67, 3.28], [9.74, 3.47, 4.08], [8.91, 12.69, 14.14], [2.5, 2.83, 11.37], [5.3, 9.53, 8.37], [10.48, 7.1, 5.9], [12.97, 2.28, 3.77], [9.45, 11.43, 3.83], [0.36, 1.95, 13.28], [5.45, 12.85, 6.41], [6.5, 8.13, 10.63], [7.09, 0.53, 3.31], [9.7, 2.79, 11.08], [12.99, 5.89, 10.03], [3.22, 7.45, 5.5], [2.89, 9.54, 1.19], [5.3, 1.98, 7.59], [3.01, 7.79, 8.43], [4.65, 12.42, 0.55], [2.03, 11.65, 11.96], [0.6, 4.55, 0.23], [14.16, 11.84, 10.11], [3.72, 5.87, 14.1], [13.91, 8.25, 7.09], [7.66, 10.09, 14.27], [2.11, 10.77, 3.7], [0.77, 13.77, 1.96], [7.88, 7.84, 4.75], [10.53, 9.21, 11.4], [11.94, 10.3, 4.82], [9.58, 1.84, 8.34]], "Se": [[11.4, 11.24, 7.75], [5.77, 10.99, 12.62], [0.74, 7.82, 4.83], [12.97, 10.15, 2.33], [1.17, 7.67, 0.98], [9.5, 4.79, 6.4], [6.32, 7.02, 6.71], [8.0, 10.27, 5.68], [10.07, 14.09, 9.65], [6.73, 14.27, 8.17], [11.24, 3.48, 0.12], [0.2, 5.94, 8.02], [12.97, 0.54, 1.1], [13.05, 13.59, 11.6], [13.53, 0.27, 7.87], [1.47, 2.18, 9.04], [2.46, 9.08, 11.93], [9.37, 9.09, 2.32], [4.15, 11.55, 9.81], [6.22, 10.75, 1.96], [12.93, 3.26, 10.11], [1.36, 9.74, 8.08], [0.44, 11.41, 14.15], [3.84, 0.59, 11.29], [8.51, 5.2, 2.47], [8.65, 10.73, 10.18], [0.59, 4.34, 2.93], [13.46, 12.4, 4.96], [4.85, 6.01, 10.68], [7.64, 2.4, 5.21], [3.55, 12.95, 3.07], [9.41, 1.14, 2.12], [13.11, 3.57, 6.1], [7.05, 2.65, 10.82], [2.21, 0.91, 0.4], [4.95, 3.61, 13.61], [10.93, 10.72, 13.43], [3.79, 5.58, 2.3], [12.94, 9.42, 10.43], [6.57, 14.16, 0.41], [11.65, 7.39, 14.08], [0.36, 5.92, 11.97], [9.89, 5.39, 11.09], [5.87, 7.44, 14.36], [4.13, 9.89, 5.05], [0.74, 0.86, 4.3], [12.21, 6.27, 2.97], [3.53, 3.82, 5.45], [4.53, 0.66, 5.45], [9.85, 8.0, 8.24], [9.94, 13.95, 5.78], [5.71, 2.43, 2.18]]}}, "density": {"method": "The volume that VASP's r²SCAN+rVV10 gave after the learned potential's quench.", "known_error": "It was about 4% under the measured density in 32 chalcogenide glasses and films.", "g_per_cm3": 5.29}, "thermal_conductivity": {"method": "Calculated by the harmonic theory of Allen and Feldman, in r²SCAN+rVV10 without spin, by our plane-wave PAW DFT code. That relaxed the cell's atoms again at its volume, to 0.003 eV/Å, and found its force constants by perturbation theory, at 300 eV and Γ. They were interpolated to 4×4×4 wavevectors, with the long-ranged forces of the Born charges. A mode's diffusivity sums its couplings to the others by the heat flux, and we gave that sum's delta function a Gaussian's standard deviation of 0.34 meV, which is four spacings of the lower half of the modes. The modes have Bose–Einstein statistics, and the structure is frozen at every temperature. Anharmonicity, the long free paths of sound waves, any electrons' heat and a film's interfaces are left out.", "known_error": "It usually reads low, and it failed its check on changes. For about 35 chalcogenide glasses and films at room temperature, it gave a median of about 0.75 of the measured value, and 0.6 to 1.15 for eight in ten. Most bulk selenides read about 0.7, as did Ge₂Sb₂Te₅, the best-measured film, while one laboratory's films and two Te-rich glasses mostly read high. It followed the changes among bulk Ge–Ga–Se glasses, but among like tellurides it did worse than assuming none. Other temperatures are unchecked, and many such glasses soften or crystallise below 600 K.", "at_300_k_w_per_m_k": 0.167, "along_x_y_and_z_at_300_k_w_per_m_k": [0.164, 0.163, 0.174], "by_temperature_w_per_m_k": {"100 K": 0.15, "150 K": 0.16, "200 K": 0.164, "250 K": 0.166, "300 K": 0.167, "400 K": 0.168, "500 K": 0.169, "600 K": 0.169}}, "dielectric_response": {"method": "Perturbation theory in r²SCAN+rVV10 by our DFT code, on one shifted k-point, with the ions' part from the harmonic modes at Γ. One soft mode can dominate that part in a cell.", "known_error": "These weren't checked against measurements, and defect levels in a quenched cell's gap can inflate them. In 99 chalcogenide cells the electronic constant was a median 6% above that of a method in VASP, and the static one 9%. In this cell, the program warned that the k-points may be too few for this response.", "electronic_dielectric_constant": 12.5, "static_dielectric_constant": 41.1, "mean_born_charges_e": {"Ge": 2.42, "Sb": 2.34, "Se": -2.17}}, "run_times": ["r²SCAN+rVV10 relaxation, perturbation theory with a field and Allen–Feldman sums in our DFT code (100 atoms): 1,621 s on 16 vCPUs (AMD EPYC)."]}